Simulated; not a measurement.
{"formula": "Sn3(BF4)F5", "space_group": "P2_1/c", "property": "orbital make-up of the electronic states", "method": {"name": "r²SCAN+rVV10, with Löwdin's projections of the states", "program": "our DFT code", "known_error": "In our tests on 61 crystals, our DFT code and VASP agreed within 0.05 eV on a centre and 1 point on a share nine times in ten, but another choice of orbitals often changes a share by 10 to 60% of itself, and typically moves a centre by 0.1 eV, or by 0.3 for an early metal's d and 0.7 for a metal's p."}, "notes": ["Our DFT code projects the states on free atoms' orbitals, made orthogonal by Löwdin's method, and our own script averages over energy, so counts and shares are approximate.", "A shell's centre is the mean energy of the middle 80% of its filled states, over all its element's atoms, and its marks are the means around their 10% and 90% points. Its count includes its share of the bonds, so a formally empty shell has one too.", "What a shell has below the lowest energy that is counted, as in the 2s bands of N, O and F, is left out, so its count can be short.", "Energies are from the valence-band top, and states are counted down to −12 eV, or −17 for Sn 5s. A shell may have gaps between its marks, so its centre is a mean and needn't be a level. Weight in a distant band can pull a mark far out, and the centre too.", "The shares of the highest filled and the lowest empty state are means over any states that are degenerate with them. Those within 0.3 eV can differ, since a flatter band nearby can outweigh that state.", "The rest of the states lies in shells that aren't named, such as most elements' outer s, or in no orbital, as between the atoms.", "These states are calculated without spin–orbit coupling, which would split Sn 5p.", "The remaining notes are on the crystal's structure and ground state.", "The gap of a halide in r²SCAN+rVV10 is typically 25 to 35% too narrow, by our tests."], "caution": "The crystal's structure or ground state is in some doubt; see the notes after the results.", "values": {"filled_shells": {"Sn 5s": {"electrons_per_atom": 1.8, "centre_eV": -2.86, "lower_mark_eV": -7.3, "upper_mark_eV": -0.2}, "Sn 5p": {"electrons_per_atom": 0.8, "centre_eV": -3.41, "lower_mark_eV": -6.1, "upper_mark_eV": -0.3}, "B 2p": {"electrons_per_atom": 0.8, "centre_eV": -6.74, "lower_mark_eV": -7.1, "upper_mark_eV": -5.2}, "F 2p": {"electrons_per_atom": 5.6, "centre_eV": -4.21, "lower_mark_eV": -7.0, "upper_mark_eV": -2.7}}, "shares_within_0.3_eV_of_the_valence_band_top_percent": {"Sn 5s": 52, "F 2p": 32, "Sn 5p": 15, "the rest": 1}, "shares_within_0.3_eV_of_the_conduction_band_bottom_percent": {"Sn 5p": 78, "F 2p": 8, "Sn 5s": 1, "B 2p": 1, "the rest": 12}, "shares_of_the_highest_filled_state_percent": {"Sn 5s": 52, "F 2p": 30, "Sn 5p": 16, "the rest": 1}, "shares_of_the_lowest_empty_state_percent": {"Sn 5p": 77, "F 2p": 9, "Sn 5s": 1, "B 2p": 1, "the rest": 12}}, "structure": {"cell": {"a": 9.929, "b": 7.467, "c": 10.668, "beta": 98.03}, "sites": [["Sn", "4e", 0.0555, 0.1576, 0.1805], ["Sn", "4e", 0.2132, 0.6371, 0.0604], ["Sn", "4e", 0.3228, 0.1094, 0.9415], ["B", "4e", 0.4154, 0.5936, 0.8038], ["F", "4e", 0.0489, 0.6115, 0.9066], ["F", "4e", 0.0699, 0.7317, 0.1732], ["F", "4e", 0.18, 0.1249, 0.773], ["F", "4e", 0.1708, 0.5895, 0.4753], ["F", "4e", 0.1872, 0.2742, 0.0176], ["F", "4e", 0.3888, 0.0556, 0.3769], ["F", "4e", 0.3606, 0.5604, 0.6766], ["F", "4e", 0.3479, 0.7434, 0.8458], ["F", "4e", 0.4467, 0.1272, 0.6868]], "relaxed_in": "r²SCAN+rVV10", "starting_structure": "a measured one from the Crystallography Open Database"}, "ground_state": {"method": "r²SCAN+rVV10", "program": "our DFT code", "energy_above_hull_meV_per_atom": 0, "magnetic_order": "none"}, "notes_on_the_results": {"notes": ["The remaining notes are on the crystal's structure and ground state.", "The crystal's relaxation moved far from the starting structure.", "Its volume ends 7% smaller and its cell's a ends 8% shorter than in the measured structure from which it began. The calculation leaves out thermal and zero-point expansion."]}, "run_times": {"this_property": ["Our DFT code, r²SCAN+rVV10 single point with density of states (52 atoms, 36 k-points, 288-point k-mesh for the density of states): 3.2 min on 16 vCPUs (AMD EPYC)."]}}